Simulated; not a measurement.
{"formula": "AgMg2GaS4", "space_group": "I-42m", "property": "point defect", "of": {"defect": "Mn on Mg's site"}, "method": {"name": "DD-RSH-CAM supercell at one k-point, with the atoms held where r²SCAN left them after a search in PBEsol, and corrected for its size", "program": "VASP 6.6.1, with our DFT code for the band gap and the permittivities, and pydefect 0.10.1 for the correction", "known_error": "Only four levels of V to Ni in semiconductors were checked, which were 0.5 eV from measured ones on average and up to 1.2."}, "notes": ["VASP then ran DD-RSH-CAM on four of the defect's structures and on the perfect cell, with the atoms held. Those are the states that were stable in r²SCAN or might become so, with any other spin that lay lowest in PBEsol but that neither of the two could hold, and the hybrid hasn't tested any other charge. The valence-band top is the perfect cell's highest level, moved by r²SCAN's step from its k-point to the true top, and the gap of 4.1 eV is DD-RSH-CAM's by our DFT code. DD-RSH-CAM's share of exact exchange falls from 100% at short range to 21% at long range, which is the inverse of the crystal's electronic permittivity, and is half way between at 0.4 Å.", "Where Mn has a partly filled d or f shell, its levels are less sure, since its structures and spins come from semilocal functionals, and a hybrid too can misplace such a shell.", "Only the nearest neighbours are listed, so longer bonds may be left out.", "The remaining notes are on the crystal's structure and ground state.", "r²SCAN puts Cu's and Ag's filled d levels too high, so such a compound's gap is typically 0.6 to 1.1 eV too narrow, and can close."], "caution": "Some of these results are doubtful; see the notes after them.", "values": {"host_band_gap_eV": 4.11, "stable_charges": [1, 0], "transition_levels": [{"charges": "+1/0", "above_valence_band_eV": 0.09, "below_conduction_band_eV": 4.02}]}, "structure": {"cell": {"a": 5.737, "c": 10.749}, "sites": [["Ag", "2a", 0, 0, 0], ["Mg", "4d", 0, 0.5, 0.25], ["Ga", "2b", 0, 0, 0.5], ["S", "8i", 0.2285, 0.2285, 0.3763]], "relaxed_in": "r²SCAN", "starting_structure": "a calculated one from the Alexandria database"}, "ground_state": {"method": "r²SCAN", "program": "our DFT code", "energy_above_hull_meV_per_atom": 12, "magnetic_order": "none"}, "notes_on_the_results": {"notes": ["Charges from +3 to −3 were calculated, in a supercell of 48 atoms whose images lie 10.5 Å apart. There, at one mean-value k-point, away from Γ, VASP relaxed 33 defect structures with PBEsol, and then, with r²SCAN, the best at each charge that the defect held. A relaxation stops, often at its first step in the second functional, once it is predicted to gain under 4 meV more in the first or 8 meV in the second, and that gain is counted. One that runs out of steps may have up to 50 meV left. The size correction (after Kumagai and Oba) uses a static permittivity of 7.3.", "As the Fermi level rises through the gap, the defect's charge goes from +1 to 0. (+1/0) lies 0.09 eV above the valence-band top and 4.02 eV below the conduction-band bottom. No negative state was found to be stable in the gap.", "Counting from the valence-band top, the study from r²SCAN's energies, in HSE06's gap of 3.3 eV, has (+1/0) at 0.47 eV. That puts (+1/0) 2.80 eV below HSE06's conduction-band bottom.", "At a charge of +1, with four unpaired electrons and 87% of the atoms' spin on one Mn, it has 4 S at 2.37 Å, where Mg had 4 S at 2.45 Å. At a charge of 0, with five unpaired electrons and 99% of the atoms' spin on one Mn, it has 4 S at 2.43 Å, where Mg had 4 S at 2.45 Å.", "In DD-RSH-CAM some of the charge is in a band at a charge of −3, so that state is left out.", "At a charge of +1, DD-RSH-CAM leaves a force of 0.8 eV/Å, net of any in the perfect cell, on an atom, so that state might gain up to some tenths of an eV by relaxing.", "The level (+1/0) lies so near the valence-band top that the charge +1 may not be stable."]}, "run_times": {"this_property": ["Our DFT code, r²SCAN DFPT permittivity and Born charges with their ground state (8 atoms, 5×5×5 k-mesh, further k-points of its own for the field's response): 34 s on 4 vCPUs (Intel Xeon 6975P-C).", "Our DFT code, RPA@r²SCAN dielectric matrix at one q-point with its ground state (8 atoms, 4 k-points, 738 empty bands, 150 eV screening cutoff): 12 s on 16 vCPUs (Intel Xeon).", "Our DFT code, DD-RSH-CAM single point (8 atoms, 75 k-points): 21 s on 16 vCPUs (AMD EPYC).", "Our DFT code, DD-RSH-CAM's screened stand-in single point with band energies (8 atoms, 75 k-points, bands at 1 k-point): 39 s on 16 vCPUs (AMD EPYC).", "Our DFT code, r²SCAN single point (8 atoms, 75 k-points): 8 s on 4 vCPUs (Intel Xeon Platinum 8488C).", "Our DFT code, HSE06 single point with band energies (8 atoms, 75 k-points, bands at 1 k-point): 30 s on 16 vCPUs (AMD EPYC).", "Our DFT code, r²SCAN single point with band energies (8 atoms, 5×5×5 k-mesh, bands at 4 k-points): 5 s on 4 vCPUs (Intel Xeon 6975P-C).", "Our DFT code, r²SCAN DFPT Γ-point phonons, permittivity and Born charges with their ground state (8 atoms, 5×5×5 k-mesh, further k-points of its own for the field's response): 43 s on 4 vCPUs (AMD EPYC 9R45).", "pydefect, finite-size charge corrections, 40 runs: 2 to 4 s each on 4 vCPUs, summing to 98 s.", "Its runs, timed or not, include those on the perfect crystal, and the semilocal search for the defect's structures."]}}